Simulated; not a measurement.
{"material": "amorphous SiO₂/largely crystalline HfO₂ with an oxide layer of 75% Sr and 25% Eu", "family": "dipole layers between amorphous silica and largely crystalline hafnia", "design": {"dopant": "Eu", "codopant": "Sr", "share": 75}, "added_cations_1e14_per_cm2": {"Eu": 1.81, "Sr": 5.44}, "method": "Learned potentials made this structure. NEP89 quenched the two films, and PET-MAD relaxed them, and then, with every mass set to 25 u, melted the middle of the stack at 5000 K, held it at 3200 K for 4.5 ps, cooled it to 1400 K in 9 ps and then to 100 K, and relaxed it. r²SCAN in VASP at 420 eV (PAW, Γ point, dipole correction) then relaxed it for up to 12 steps, towards 0.12 eV/Å. Atoms tagged 0 stayed where the potentials put them, and those tagged 2 moved as one body. A threshold shift is the vacuum step of a blank, which is the same stack with a layer of HfO₂, less this stack's. The learned potential is poor for open 4f shells, so it melted Y in place of Eu, and only the DFT relaxation tells the two apart. There Eu is trivalent, with its 4f electrons held in the core, so their levels are left out of the gap. Our DFT code has no PAW file of Eu, Gd or Yb with 4f in the core, so VASP calculated these cells. The undoped ones are our DFT code's.", "check_against_measurements": "This method missed its check: for six elements, differences between mean shifts were 0.32 V off, where 0.25 was allowed and predicting no change gives 0.44. That supports a large change's direction, and not its size. The other quantities are unchecked. No measured shift was compared for Eu. Measured with Sr alone, in other stacks: the most negative of five caps of unknown dose (Kirsch et al., Applied Physics Letters, 2008), whose shifts were 0.25 to 0.6 V in size (Sivasubramani et al., VLSI Symposium 2007).", "limits": "There is no silicon channel, gate metal or fixed charge, and the layer was put at the interface by hand. The potentials have no explicit long-range electrostatics. PET-MAD's energies favour large dipoles more than r²SCAN's do, so it probably exaggerates differences between layers. The slab's free faces can set its gap. The melt's height is fixed by an assumed volume for each oxide, which the added thickness mostly repeats.", "note": "This is one small glass. Its step scatters from glass to glass by 0.6 to 1.2 V, depending on the layer, so only the mean of many is a prediction. A state's shares are of its weight inside VASP's PAW spheres, and another division would give other shares.", "zero_of_the_shifts": "The blank only adds HfO₂ to HfO₂, which should shift nothing, yet its vacuum step lies 0.26 ± 0.05 V from that of the stack with no layer, for an unknown cause. So the zero of these shifts is unsure by about that much, and those from the blank were mostly more negative than the measured ones.", "threshold_shift_of_all_cells_V": {"mean": -1.008, "standard_error": 0.083, "cells": 128, "mean_from_the_stack_with_no_layer": -0.743}, "r2SCAN": {"vacuum_step_hafnia_less_silica_eV": 1.336, "slab_gap_eV": 2.739, "highest_filled_state_shares": {"Si": 0.0, "O": 0.95, "Hf": 0.05, "Eu": 0.0, "Sr": 0.0}, "lowest_empty_state_shares": {"Si": 0.23, "O": 0.5, "Hf": 0.0, "Eu": 0.06, "Sr": 0.2}, "threshold_shift_V": -2.732, "largest_force_left_eV_per_angstrom": 0.098, "dopants": {"Eu": {"effective_coordination_number": 4.65, "oxygen_bond_angstrom": 2.257, "share_of_its_oxygens_on_Si": 0.44, "share_of_its_oxygens_on_Hf": 0.44}, "Sr": {"effective_coordination_number": 5.03, "oxygen_bond_angstrom": 2.531, "share_of_its_oxygens_on_Si": 0.52, "share_of_its_oxygens_on_Hf": 0.48}}, "Si_O_Si_bridges": 43, "oxygens_on_one_Si": 10, "O_O_bonds": 0}, "structure_from_the_learned_potentials": {"cell_angstrom": [10.5, 10.5, 29.0], "elements": "Si O O Si O O O O O O O O O O Si O O O O Si O Si O Si O O O Si O O Si O Si Si O O O O O Si O O Si Si Si Si Si O O O O O O Si Si O O O Si Si Si Si O O O O O O Si Si O O O O Hf O O Hf Hf O O Hf O O O O O Hf Hf O O Hf Hf O O Hf O O O O O Hf O O O Hf Hf Hf O O Hf O O O Hf O O O O O O O O Hf O Hf Hf Hf Hf O O O O O O O O Hf Hf Hf Hf O O O O O Eu Sr O O O O Eu Sr O Sr Sr Sr Sr O O", "tags": "10011111001101001000000010101101100110010001010000011001001111001111100122122122222111111222112121112121222112121222112211221121211122121222111111111111111111111", "positions_angstrom": [[5.501, 5.167, 9.866], [6.033, 1.217, 6.284], [3.886, 8.082, 8.6], [3.008, 3.379, 10.89], [3.769, 10.265, 12.361], [0.615, 6.52, 11.853], [9.803, 0.784, 10.09], [7.068, 4.818, 10.242], [4.447, 2.524, 8.011], [1.002, 2.716, 5.248], [3.567, 2.122, 14.718], [7.498, 2.536, 11.411], [8.086, 0.843, 7.97], [1.621, 7.821, 9.825], [3.244, 1.565, 8.541], [6.092, 9.52, 7.817], [1.624, 4.219, 10.931], [9.304, 9.105, 8.019], [6.905, 5.936, 6.013], [1.547, 9.244, 5.851], [5.449, 5.414, 8.263], [9.769, 4.477, 8.48], [0.288, 3.91, 7.38], [2.596, 6.413, 5.974], [5.489, 8.294, 12.582], [10.462, 9.365, 5.572], [8.019, 9.557, 10.228], [6.982, 0.121, 6.987], [6.65, 4.251, 14.8], [4.312, 4.209, 10.356], [2.14, 1.703, 5.862], [9.409, 4.465, 11.646], [5.978, 5.718, 14.835], [4.805, 9.402, 8.788], [7.857, 9.764, 5.918], [8.986, 3.363, 9.301], [3.182, 7.04, 11.928], [8.753, 5.523, 7.79], [1.642, 5.239, 5.376], [2.398, 2.379, 13.643], [5.622, 3.816, 6.112], [9.032, 7.354, 5.956], [8.516, 5.862, 6.226], [5.241, 9.771, 11.935], [4.952, 2.414, 6.46], [2.38, 9.983, 13.197], [9.152, 8.893, 6.384], [4.192, 6.049, 5.955], [2.104, 0.169, 5.31], [2.278, 7.878, 5.269], [9.487, 4.816, 5.365], [2.803, 2.062, 9.988], [1.66, 0.957, 13.21], [5.515, 5.344, 6.628], [2.284, 7.912, 8.352], [5.24, 9.536, 10.314], [2.138, 6.531, 7.529], [2.01, 1.713, 7.499], [8.881, 10.419, 9.138], [1.756, 7.655, 11.446], [0.316, 5.134, 11.076], [8.216, 3.718, 10.695], [3.814, 0.082, 8.378], [1.738, 9.137, 7.455], [10.398, 5.541, 9.551], [2.564, 9.229, 14.57], [5.15, 5.818, 13.319], [1.302, 3.45, 14.106], [4.787, 6.907, 12.198], [0.465, 4.179, 5.79], [3.65, 2.209, 5.513], [5.409, 6.562, 10.689], [7.353, 9.956, 23.686], [2.105, 2.945, 23.703], [7.568, 8.198, 19.62], [2.105, 9.95, 23.691], [4.548, 6.442, 23.752], [10.229, 6.398, 18.368], [5.977, 2.946, 22.212], [9.792, 2.949, 23.749], [7.352, 2.953, 23.679], [0.732, 9.951, 22.22], [9.794, 6.453, 23.743], [1.068, 4.695, 18.028], [9.892, 6.699, 16.276], [8.813, 9.916, 20.01], [3.562, 2.969, 19.976], [5.022, 2.979, 18.493], [7.645, 4.739, 19.625], [2.104, 6.453, 23.702], [4.548, 2.94, 23.747], [0.734, 2.952, 22.228], [2.398, 4.683, 19.618], [8.331, 1.785, 13.962], [10.117, 4.7, 21.934], [2.527, 8.157, 19.546], [2.141, 8.198, 21.74], [8.364, 9.683, 15.75], [6.301, 9.923, 19.919], [1.084, 8.249, 18.082], [7.389, 8.2, 21.735], [8.182, 7.836, 16.266], [10.116, 8.202, 21.928], [1.027, 6.426, 20.036], [2.144, 4.703, 21.747], [8.647, 8.201, 23.317], [3.397, 1.193, 23.325], [7.572, 1.125, 19.606], [6.222, 6.51, 20.005], [7.391, 4.708, 21.73], [2.49, 1.194, 19.6], [4.548, 9.943, 23.75], [9.051, 4.722, 18.145], [9.794, 9.951, 23.742], [8.644, 1.2, 23.314], [7.388, 1.201, 21.728], [6.506, 1.538, 17.793], [6.615, 7.787, 17.714], [10.116, 1.204, 21.93], [4.861, 1.194, 21.928], [3.74, 4.533, 17.943], [6.223, 2.862, 20.116], [4.866, 4.697, 21.937], [3.396, 8.192, 23.325], [8.687, 2.906, 19.836], [4.991, 6.308, 18.132], [8.644, 4.7, 23.317], [10.297, 9.937, 18.631], [5.978, 9.946, 22.217], [0.992, 2.993, 20.056], [3.476, 9.933, 19.6], [9.056, 1.027, 18.146], [2.141, 1.205, 21.74], [4.864, 8.194, 21.934], [1.043, 1.169, 18.159], [7.354, 6.452, 23.696], [6.291, 4.634, 18.142], [0.735, 6.451, 22.225], [5.983, 6.447, 22.222], [3.4, 4.694, 23.33], [10.131, 2.952, 18.421], [9.892, 2.756, 16.405], [9.072, 8.29, 18.14], [3.712, 1.555, 17.889], [8.773, 6.489, 19.85], [3.583, 6.368, 19.743], [8.235, 1.314, 16.07], [2.241, 7.41, 15.949], [7.206, 6.802, 14.851], [3.358, 2.924, 12.37], [1.434, 9.035, 12.183], [3.722, 7.902, 17.789], [8.48, 0.703, 12.052], [8.041, 7.36, 9.636], [6.366, 0.262, 12.443], [9.369, 4.204, 14.611], [2.144, 2.895, 16.468], [4.969, 9.98, 17.696], [5.729, 2.505, 13.46], [4.886, 6.106, 15.976], [1.036, 9.937, 20.15]]}, "structure_after_r2SCAN": {"cell_angstrom": [10.5, 10.5, 29.0], "elements": "Si O O Si O O O O O O O O O O Si O O O O Si O Si O Si O O O Si O O Si O Si Si O O O O O Si O O Si Si Si Si Si O O O O O O Si Si O O O Si Si Si Si O O O O O O Si Si O O O O Hf O O Hf Hf O O Hf O O O O O Hf Hf O O Hf Hf O O Hf O O O O O Hf O O O Hf Hf Hf O O Hf O O O Hf O O O O O O O O Hf O Hf Hf Hf Hf O O O O O O O O Hf Hf Hf Hf O O O O O Eu Sr O O O O Eu Sr O Sr Sr Sr Sr O O", "tags": "10011111001101001000000010101101100110010001010000011001001111001111100122122122222111111222112121112121222112121222112211221121211122121222111111111111111111111", "positions_angstrom": [[5.507, 5.102, 9.858], [6.033, 1.217, 6.284], [3.886, 8.082, 8.6], [3.015, 3.343, 10.913], [3.821, 10.18, 12.35], [0.622, 6.499, 11.829], [9.896, 0.718, 10.025], [7.049, 4.683, 10.228], [4.447, 2.524, 8.011], [1.002, 2.716, 5.248], [3.756, 1.948, 14.666], [7.609, 2.41, 11.415], [8.086, 0.843, 7.97], [1.618, 7.816, 9.818], [3.244, 1.565, 8.541], [6.092, 9.52, 7.817], [1.634, 4.182, 10.973], [9.304, 9.105, 8.019], [6.905, 5.936, 6.013], [1.547, 9.244, 5.851], [5.449, 5.414, 8.263], [9.769, 4.477, 8.48], [0.288, 3.91, 7.38], [2.596, 6.413, 5.974], [5.519, 8.199, 12.556], [10.462, 9.365, 5.572], [8.049, 9.526, 10.2], [6.982, 0.121, 6.987], [6.844, 4.149, 14.61], [4.282, 4.189, 10.326], [2.14, 1.703, 5.862], [9.417, 4.427, 11.613], [6.052, 5.539, 14.743], [4.805, 9.402, 8.788], [7.857, 9.764, 5.918], [9.003, 3.337, 9.278], [3.208, 6.973, 11.86], [8.753, 5.523, 7.79], [1.642, 5.239, 5.376], [2.54, 2.272, 13.666], [5.622, 3.816, 6.112], [9.032, 7.354, 5.956], [8.516, 5.862, 6.226], [5.292, 9.684, 11.932], [4.952, 2.414, 6.46], [2.464, 9.862, 13.236], [9.152, 8.893, 6.384], [4.192, 6.049, 5.955], [2.104, 0.169, 5.31], [2.278, 7.878, 5.269], [9.487, 4.816, 5.365], [2.791, 2.046, 9.981], [1.758, 0.841, 13.304], [5.515, 5.344, 6.628], [2.284, 7.912, 8.352], [5.275, 9.494, 10.302], [2.138, 6.531, 7.529], [2.01, 1.713, 7.499], [8.906, 10.396, 9.111], [1.778, 7.617, 11.438], [0.325, 5.099, 11.081], [8.242, 3.633, 10.694], [3.814, 0.082, 8.378], [1.738, 9.137, 7.455], [10.433, 5.514, 9.545], [2.694, 8.997, 14.535], [5.141, 5.708, 13.272], [1.457, 3.327, 14.176], [4.806, 6.82, 12.176], [0.465, 4.179, 5.79], [3.65, 2.209, 5.513], [5.466, 6.502, 10.674], [7.534, 9.325, 23.612], [2.286, 2.314, 23.63], [7.759, 7.588, 19.583], [2.286, 9.318, 23.618], [4.73, 5.811, 23.679], [10.384, 5.772, 18.328], [6.159, 2.314, 22.138], [9.974, 2.318, 23.676], [7.534, 2.321, 23.606], [0.914, 9.319, 22.146], [9.975, 5.821, 23.67], [1.222, 4.084, 18.006], [9.909, 6.049, 16.207], [8.99, 9.298, 19.945], [3.732, 2.365, 19.911], [5.184, 2.383, 18.452], [7.802, 4.12, 19.561], [2.286, 5.821, 23.628], [4.73, 2.309, 23.674], [0.916, 2.32, 22.155], [2.576, 4.085, 19.576], [8.383, 1.559, 14.009], [10.299, 4.069, 21.86], [2.67, 7.55, 19.504], [2.322, 7.566, 21.666], [8.779, 9.149, 15.744], [6.492, 9.311, 19.869], [1.254, 7.616, 17.991], [7.571, 7.568, 21.661], [8.356, 7.342, 16.259], [10.297, 7.57, 21.854], [1.191, 5.819, 19.963], [2.325, 4.071, 21.673], [8.829, 7.569, 23.243], [3.578, 0.561, 23.251], [7.755, 0.518, 19.581], [6.398, 5.886, 19.928], [7.572, 4.077, 21.657], [2.671, 0.576, 19.559], [4.729, 9.311, 23.676], [9.212, 4.084, 18.082], [9.975, 9.319, 23.669], [8.825, 0.569, 23.24], [7.569, 0.57, 21.654], [6.694, 0.95, 17.759], [6.798, 7.228, 17.686], [10.298, 0.572, 21.856], [5.042, 0.562, 21.855], [3.916, 3.95, 17.904], [6.397, 2.253, 20.047], [5.048, 4.065, 21.863], [3.578, 7.561, 23.252], [8.854, 2.311, 19.814], [5.147, 5.714, 18.124], [8.826, 4.069, 23.243], [10.472, 9.324, 18.574], [6.16, 9.315, 22.144], [1.18, 2.365, 19.998], [3.634, 9.322, 19.57], [9.253, 0.451, 18.165], [2.322, 0.574, 21.666], [5.046, 7.563, 21.861], [1.231, 0.53, 18.126], [7.536, 5.82, 23.622], [6.45, 4.033, 18.067], [0.916, 5.82, 22.151], [6.165, 5.815, 22.149], [3.581, 4.062, 23.256], [10.309, 2.338, 18.436], [10.149, 2.144, 16.402], [9.263, 7.671, 18.115], [3.9, 0.947, 17.845], [8.942, 5.856, 19.775], [3.747, 5.764, 19.704], [8.421, 0.769, 16.084], [2.531, 7.011, 15.879], [7.167, 6.723, 14.779], [3.422, 2.836, 12.355], [1.47, 8.99, 12.188], [3.9, 7.324, 17.794], [8.628, 0.553, 12.097], [8.03, 7.298, 9.8], [6.452, 0.13, 12.43], [9.515, 3.867, 14.883], [2.276, 2.291, 16.506], [5.172, 9.373, 17.739], [5.881, 2.332, 13.487], [4.967, 5.708, 15.934], [1.207, 9.277, 20.077]]}, "run_times": ["melt and quench of 2 cells with the learned potential PET-MAD, 64 runs (161 atoms): 1,931 to 5,747 s each on 4 vCPUs (AMD EPYC, Intel Xeon).", "r²SCAN relaxation in VASP, 128 runs (161 atoms): 1,063 to 5,224 s each on 16 vCPUs (AMD EPYC, Intel Xeon).", "HSE06 single point in VASP, 4 runs (161 atoms): 1,303 to 2,457 s each on 16 vCPUs (AMD EPYC, Intel Xeon)."]}